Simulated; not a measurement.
{"formula": "Sr4Ni", "space_group": "Pm-3m", "property": "magnetic ground state among collinear orders", "method": {"name": "r²SCAN", "program": "dft", "known_error": "On metals of V to Ni other than oxides and halides in our tests, it told rightly whether a magnet has a net moment or is an antiferromagnet in 82 of 96, made strong magnets' net moments 14% too large on average, and gave moments to 13 of 22 that have no magnetic order. Its competing phases and elements may have used any of our builds. Put on one zero, their energies agreed within 0.13 meV per atom in nine of ten, but about one magnetic run in fifty ended in another state."}, "caution": "Some of these results are doubtful; see the notes after them.", "values": {"magnetic_order": "none", "kind_of_order_is_decided_in_this_method": true, "net_moment_μB_per_formula_unit": 0.0, "list_of_orders": [{"order": "parallel spins", "energy_meV_per_magnetic_atom": -14.9}, {"order": "no moments", "energy_meV_per_magnetic_atom": 0}]}, "structure": {"cell": {"a": 6.016}, "sites": [["Sr", "1a", 0, 0, 0], ["Sr", "3c", 0, 0.5, 0.5], ["Ni", "1b", 0.5, 0.5, 0.5]], "relaxed_in": "r²SCAN", "starting_structure": "a calculated one from the Alexandria database"}, "ground_state": {"method": "r²SCAN", "program": "dft", "energy_above_hull_meV_per_atom": 62}, "notes_on_the_results": {"notes": ["By their coarse meshes of k-points, the list's energies can be several meV off.", "Another structure of this formula, one from Alexandria in space group Cmce, lies 18 meV per atom below the crystal.", "This is the lowest state found from five collinear starts. The list's distances and energies, per Ni, are from rougher runs with fewer k-points, on the structure relaxed from parallel spins. With the two compared states relaxed and with the full k-points, the lowest of them loses its moments."]}}